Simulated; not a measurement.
{"material": "amorphous Co₇₃Nb₁₆Fe₆Si₅", "nominal_atomic_percent": {"Co": 73.0, "Fe": 6.0, "Nb": 16.0, "Si": 5.0}, "how_its_cells_were_made": "The learned potential PET-OMat-S 1.0 cooled 4 melts of about 100 atoms (starting temperature 1800 to 2300 K) at 20 to 25 K/ps, with its pressure corrected to DFT's, to 45% of their starting temperature, and then to 300 K in a few ps. VASP, in r²SCAN at one k-point, with collinear spin from a ferromagnetic start, then relaxed each glass's atoms and volume at 0 K. So fast a quench leaves more disorder than a real glass has, and the composition may really crystallise or unmix.", "cell": "Number 4 of 4. One cell's values scatter about the glass's.", "atoms_in_the_cell": {"Co": 74, "Fe": 6, "Nb": 16, "Si": 5}, "structure": {"method": "A learned potential's quench, relaxed in r²SCAN by VASP.", "cubic_cell_side_angstrom": 10.68, "positions_angstrom": {"Co": [[6.21, 3.75, 7.41], [5.67, 1.63, 2.7], [8.15, 5.59, 1.4], [4.91, 3.88, 2.99], [3.03, 8.24, 3.23], [0.08, 4.39, 4.54], [5.01, 0.1, 0.96], [3.8, 6.03, 7.42], [2.79, 7.78, 8.79], [8.35, 3.95, 6.07], [2.16, 5.31, 5.68], [1.06, 1.39, 0.82], [3.36, 4.54, 1.05], [1.84, 3.03, 5.86], [9.04, 9.26, 3.05], [2.39, 4.22, 7.79], [1.28, 0.66, 8.96], [9.4, 10.34, 1.08], [2.65, 10.14, 1.69], [1.33, 6.5, 7.58], [6.89, 2.15, 9.07], [7.24, 3.4, 2.43], [7.81, 9.78, 4.98], [10.03, 0.73, 7.55], [6.03, 0.48, 4.73], [0.35, 7.46, 9.57], [6.37, 3.0, 4.8], [1.35, 3.6, 1.79], [7.86, 7.55, 4.35], [8.85, 3.35, 8.39], [3.15, 0.74, 10.32], [0.36, 0.13, 2.67], [9.68, 6.79, 3.08], [4.0, 10.31, 5.83], [0.85, 9.11, 7.77], [10.31, 2.53, 6.15], [10.52, 4.81, 7.09], [5.33, 0.44, 9.28], [7.26, 7.84, 6.7], [5.41, 1.59, 6.75], [6.22, 6.0, 3.07], [3.65, 9.2, 10.34], [2.42, 7.4, 0.85], [9.35, 7.91, 0.63], [6.82, 4.59, 9.57], [3.35, 9.98, 8.02], [2.73, 4.02, 3.69], [2.37, 2.93, 10.14], [9.81, 0.6, 4.71], [9.86, 7.42, 7.41], [10.58, 3.6, 10.61], [8.18, 5.02, 3.87], [2.07, 10.28, 4.06], [0.14, 6.08, 1.04], [4.04, 6.22, 2.39], [5.91, 6.31, 8.31], [9.89, 4.31, 2.29], [5.79, 5.0, 0.95], [4.34, 10.32, 3.26], [0.69, 8.49, 2.34], [7.5, 7.76, 2.08], [7.95, 1.03, 3.3], [8.14, 7.79, 8.95], [4.39, 4.32, 9.16], [4.0, 6.17, 4.69], [6.71, 9.97, 2.55], [9.62, 9.53, 9.29], [6.88, 6.87, 10.63], [9.59, 2.05, 1.82], [6.18, 10.01, 6.89], [8.9, 9.56, 6.95], [3.2, 1.97, 1.99], [7.37, 9.39, 0.15], [8.01, 5.6, 7.71]], "Fe": [[8.14, 3.4, 0.32], [0.95, 2.15, 3.75], [4.31, 6.45, 10.26], [0.4, 6.65, 5.37], [4.79, 8.02, 6.76], [7.26, 1.07, 0.79]], "Nb": [[1.55, 6.19, 3.14], [5.66, 8.63, 9.05], [10.56, 8.91, 4.96], [5.08, 8.25, 1.42], [1.77, 5.36, 9.87], [3.42, 2.0, 8.0], [9.34, 5.59, 9.7], [5.08, 2.66, 0.31], [7.86, 1.49, 6.4], [3.74, 1.8, 4.62], [2.5, 8.16, 5.79], [6.26, 5.69, 5.66], [5.49, 8.36, 4.39], [1.49, 0.49, 6.33], [9.59, 1.38, 9.93], [1.02, 9.54, 10.62]], "Si": [[7.59, 10.57, 8.74], [9.01, 2.85, 4.15], [4.22, 3.95, 6.05], [0.61, 2.86, 8.35], [8.95, 6.14, 5.69]]}}, "density": {"method": "The volume that VASP's r²SCAN gave after the learned potential's quench.", "known_error": "Against 31 measured amorphous metals it was 3% high on average, and its root-mean-square error in a change was 9%.", "g_per_cm3": 8.62}}